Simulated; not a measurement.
{"formula": "YbB6", "space_group": "Pm-3m", "property": "relaxed structure and ground state", "method": {"name": "r²SCAN", "program": "ABINIT 10.8.3", "in_general": "The crystal is relaxed with density functional theory in ABINIT, a plane-wave PAW code, using r²SCAN, a meta-GGA functional, with spin. DFT starts from a learned potential's guess (PET-MAD or PET-OMat) where that lies near the starting structure, and from the starting structure too where the guess goes far. A few collinear magnetic orders are tried wherever a moment survives, and the relaxation keeps the starting symmetry unless such an order lowers it. All this is at 0 K, for perfectly ordered crystals, without zero-point energy, spin–orbit coupling, a Hubbard U or long-range dispersion forces. ABINIT's PAW files are the JTH set, which was made with PBE.", "caveats": ["r²SCAN binds trivalent Yb too weakly, by about 0.6 eV for each Yb atom beyond its usual error, and divalent YbCl₂ by 0.4, in our tests against measurement. It also puts Yb's filled 4f levels too high, which narrows the gap of a compound of divalent Yb or closes it."]}, "structure": {"cell": {"a": 4.116}, "sites": [["Yb", "1a", 0, 0, 0], ["B", "6f", 0.2003, 0.5, 0.5]], "relaxed_in": "r²SCAN", "starting_structure": "a calculated one from the Materials Project", "before_relaxation": {"space_group": "Pm-3m", "cell": {"a": 4.128}, "sites": [["Yb", "1a", 0, 0, 0], ["B", "6f", 0.2014, 0.5, 0.5]]}}, "values": {"volume_Å3_per_atom": 9.96, "density_g_per_cm3": 5.66, "formation_energy_eV_per_atom": -0.47, "band_gap_eV": 0.0, "magnetic_order": "none"}, "notes_on_the_results": {"notes": ["Relaxed YbB₆: space group Pm-3m, 7 atoms in the primitive cell, 9.96 Å³ per atom, 5.66 g/cm³", "Neighbours: Yb has 24 B at 3.03 Å. B has 5 B (1 at 1.65 and 4 at 1.74 Å) and 4 Yb at 3.03 Å.", "Formation energy: −0.470 eV per atom, from fcc Yb (space group Fm-3m) and α-rhombohedral B (space group R-3m).", "Magnetism: no moments survive from a start with parallel spins.", "Band gap (r²SCAN): none, as the valence and conduction bands overlap, by at least 0.03 eV. The density of states at the Fermi level, averaged over about 0.1 eV, is 0.28 per eV per atom."]}, "run_times": {"this_calculation": ["ABINIT, r²SCAN single point, 3 runs (7 atoms): from 75 s (432 k-points) to 1.7 min (5×5×5 k-mesh, spin-polarised, light settings) on 16 vCPUs (AMD EPYC), summing to 4.6 min.", "The learned potential PET-OMat, finite-difference Hessian to precondition DFT's relaxation (7 atoms): 18 s on 4 vCPUs (Intel Xeon).", "ABINIT, r²SCAN relaxation (7 atoms, 128 k-points, 3 steps): 2.0 min on 16 vCPUs (AMD EPYC).", "ABINIT, r²SCAN single point with band energies (7 atoms, 686 k-points, bands at 308 k-points): 2.4 min on 16 vCPUs (AMD EPYC).", "Together these used 2.4 vCPU-hours."]}}